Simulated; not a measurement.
{"film": "amorphous In–Si–Zn oxide (In:Si:Zn = 3:1:2)", "defect": "one added H", "series": "Added H atoms in amorphous In–Si–Zn oxide (In:Si:Zn = 3:1:2), from site to site", "method": "Plane-wave PAW DFT in our DFT code, at the one k-point (¼, ¼, ¼) and at the film's own fixed lattice. r²SCAN found the structures, with the middle of a smooth cutoff at 330 eV in the searches and then at 540 eV. HSE06, DD-PBE0 and HISS are single points at those structures, at 510 eV. DD-PBE0 has 1/ε∞ = 0.282 of exact exchange, by the film's calculated ε∞, and HISS is a double range-separated hybrid. An even number of electrons was relaxed without spin, and then tested for a lower magnetic state in r²SCAN, but in the hybrids only at saddles with a narrow gap. \"HSE06, relaxed\" is no single point, but has each structure converged again in HSE06. At each charge DFT relaxed starting structures about the site, and for a full shell that stayed there a learned potential proposed more. The lowest form at the site was taken, which needn't be the lowest in the cell. Where hops were searched, it then settled, step by step, into any lower minimum that it reaches with its electrons kept, either over less than 0.2 eV or, if that minimum is no hop away, by a way no higher than its lowest hop. Values are for the settled form unless they say otherwise. H was searched throughout one sphere, of radius 3.5 Å about an O, so its forms lie at different places. At +1 it's a hydroxyl. At −1 it was searched as H⁻ on metal, and separately as a hydroxyl beside two electrons that metals trap within 4.2 Å of the H, and a level takes the lower of those in each method unless it says otherwise. That second search mostly began by drawing two metals together as the O between them made way, or by making room for a lone pair on any Sn, Sb or Ge. It had no learned potential, hops or settling, so how fast its form arises is unknown, and charge 0 wasn't started from it. A hop moves an O or H by over 1.5 Å to another site, or changes what an H is bonded to. It keeps any trapped electrons at every minimum and saddle on its way, and in r²SCAN has a barrier back of at least 0.15 eV. Its barrier is r²SCAN's highest saddle over the start, with no zero-point energy or correction for images. Where it has several, those within 0.1 eV of that one were tested too, and some lower ones, as where its prefactor is large. Its rate adds the waiting time over any of them that lengthens the wait by a quarter or more in some method. An untested one may still be the slowest. A rate is along that one way, and counts no time in any minimum but the start. A hop's end may fall further. A single hop may be undone, so these aren't the activation energies of diffusion. Climbing-image nudged elastic bands (NEBs) ran towards the likeliest neighbouring minima. A saddle was sought at each hump, and any that converged was relaxed down both sides, until saddles, or NEBs with no hump, joined the two ends, or a few rounds had run. The lowest hops found are given, with each sort of end in turn. Rates are from harmonic transition-state theory with quantum modes and no thermal expansion, times Skodje and Truhlar's tunnelling factor for a parabolic barrier. A prefactor is one saddle's rate divided by exp(−barrier/kT), so it includes the zero-point energy, which the barrier leaves out. Every method's rate has r²SCAN's prefactor, in which any other mode within 15 cm⁻¹ of zero counts as 15. The modes are the whole cell's, at the lower cutoff. Structures and charges are r²SCAN's. A metal counts as bonded to O and to H within 2.65 and 2.45 Å for In, 2.15 and 1.95 Å for Si and 2.5 and 2.25 Å for Zn. A bond to O is broken or made if it passes that by 0.15 Å on both sides. Coordinates are in Å from the O, the vacant site, the H or the middle of two H.", "film's_making": "The film is modelled by 6 cubic and periodic cells of 145 atoms, with no surface and no hydrogen of their own. They're fully oxidised (In at +3, Si at +4, Zn at +2), so no cation dopes them, and they have no carriers. A learned potential cooled each from a melt, at 30 K/ps from 1,900 to 700 K, at no pressure. Its cations began mixed at random, and cells so small can't show whether they would separate. r²SCAN relaxed the cells to zero pressure, though a cube keeps a shear stress, mostly of 1 to 2 GPa, and aged them: it put a vacancy (neutral, and +2) or a proton at each O, or a hydride beside each metal atom, relaxed, undid that and relaxed again, and kept forms that were over 0.04 eV lower with no O–O or metal–metal bond. A wider search can still find lower ones. A sputtered or ALD film isn't made so, and its structure may differ.", "known_errors": "A random sample of defects was repeated, across some tens of amorphous oxides of In or Sn with various other cations. At the same structures, 55 r²SCAN barriers differed in VASP by 0.04 eV (root mean square; 5% of their mean). Against the RPA at the same structures, 227 barriers differed by 14% of their mean in r²SCAN, 8% in HSE06, 7% in DD-PBE0 and 18% in HISS (root mean squares). On average r²SCAN's were 7% lower, and HISS's 7% higher. The following tests are of the same methods in amorphous In–Ga–Zn oxides, and not in this film. At 34 sites r²SCAN's search was repeated with twice the effort and another seed. Of their 50 lowest barriers, 37 stayed within 0.05 eV. The rest moved by a median of 24%, and three several-fold, mostly as the defect began in another form. At the full cutoff and with opposite finite differences, 12 hops' r²SCAN prefactors moved by 0.08 of a decade (root mean square; 20%), but the harmonic approximation itself wasn't tested. Converged again in cells eight times as large, in r²SCAN at the lower cutoff, 61 barriers moved by 0.10 eV (root mean square; 12% of their mean), and most where the defect rearranges the film widely. Nine more had saddles whose filled level lay over r²SCAN's conduction edge or within 0.3 eV of it, and at least four of those ionised. Even with their electrons kept at the defect, the nine fell by 25% on average (17% in HSE06 at those structures), and two by over 75%. ", "lab_check": "Nothing that this method gives for defects in this film has been checked against measurements. Against six measured amorphous oxides with Sn or Mg, HSE06's gaps were on average 31% too narrow, and HISS's and DD-PBE0's 12 and 15% off (root mean squares). What follows is of the same method in oxides of In, Ga and Zn alone. We found no measurement of single hops in a film, or of H⁻'s, so only H⁺'s long-range diffusion was tested. For H⁺ in crystalline In₂O₃, HSE06's diffusivity at 450 °C was 6 times the measured one, within our bar of 30 times, but its activation energy was 44% (0.21 eV) too high, which misses our bar of 25%. In amorphous InGaZnO₄, HSE06's diffusivity (a geometric mean of eight cells) was off from four measured ones by a factor of 12 (from the logarithms' root mean square), within the bar of 30, being about 12 times too low at 100 °C and 19 times too high at 400. Its activation energy was 54% (0.44 eV) over the slope through those four, which misses the bar of 25%, and the other methods' were 46 to 68% over. The search was widened after the first comparison, in which HSE06 had a factor of 14 and 61%. The four are from one study, by way of a later paper's figure, of films rich in H whose ratio we took to be 1:1:1, and don't lie on one line: deuterium's slope up to 200 °C is 0.89 eV, and H's from 300 °C is 1.29. In crystalline ZnO, where we set no bar as measured slopes disagree, HSE06's diffusivity at 300 °C was about 85 times two measured ones, which traps may lower. Models of films' anneals and transistors' drift that were built on like calculations have missed their tests against measurements.", "cell": {"atoms": "In30 Si10 Zn20 O85", "side_Å": 12.18, "film's_density_g/cm³": 5.81}, "site": "cell 6, site 122, an O that was chosen at random, apart from its cell's others", "charges": [{"charge": "+1", "start": {"hydrogen_is": "a hydroxyl", "hydrogen": [{"nearest_O_Å": 1.016, "next_O_Å": 1.58, "between_those_O_Å": 2.6, "nearest_O's_metals": "Zn at 2.06 Å (4 O), In at 2.20 Å (6 O), In at 2.26 Å (5 O)", "Bader_charge_e": 0.61}]}, "search": "32 relaxations at neighbouring places, 62 NEBs and 63 saddles, after pooling with another search in this cell", "hops": [{"hop": "the proton moves to another O", "saddles_on_the_way": 2, "at_the_highest": "H turns on its O", "H_moves_Å": [3.33], "film's_change": {"furthest_move": "Zn by 1.48 Å", "move_over_0.5_Å": "1 Zn, 1 In and 6 O", "bonds_broken": "3 In–O and 2 Zn–O", "bonds_made": "3 In–O and 2 Zn–O"}, "saddle": {"its_unstable_mode_moves_most": "H", "hydrogen": [{"nearest_O_Å": 0.962, "next_O_Å": 2.77, "between_those_O_Å": 2.87, "nearest_O's_metals": "Zn at 1.88 Å (4 O), In at 2.04 Å (5 O)", "Bader_charge_e": 0.58}], "atoms_within_3.5_Å_of_the_moving_H_xyz": "H 0.00 0.00 0.00; O 0.47 0.16 -0.82; Zn 2.00 1.27 -0.81; In 0.27 -1.37 -2.16; O 0.29 -2.69 -0.58; O -2.75 0.35 0.08; O 1.13 2.73 0.22; O -1.91 -1.30 -1.95; Zn 0.19 -0.35 3.04; Si -2.79 -1.14 -0.59; O 0.94 1.37 2.62; O 0.05 -2.21 2.23; O -1.71 -0.29 2.69; O -2.29 -2.36 0.37; Si 0.57 -3.12 0.95; O 3.19 -0.85 0.31; O -1.29 1.38 -2.79"}, "end": {"hydrogen_is": "a hydroxyl", "hydrogen": [{"nearest_O_Å": 0.979, "next_O_Å": 1.73, "between_those_O_Å": 2.67, "nearest_O's_metals": "Zn at 1.91 Å (5 O), In at 2.04 Å (5 O)", "Bader_charge_e": 0.62}]}, "end_over_the_start_eV": {"r²SCAN": -0.13, "HSE06": -0.09, "DD-PBE0": -0.1, "HISS": -0.12, "HSE06, relaxed": -0.09}, "barrier_eV": {"r²SCAN": 0.24, "HSE06": 0.28, "DD-PBE0": 0.27, "HISS": 0.26}, "barrier's_range_across_methods": {"eV": 0.04, "percent_of_their_mean": 16}, "notes": ["At the saddle, a run in relaxed HSE06 failed.", "It has no rates, as the start or the saddle has another imaginary mode, or the saddle none."]}, {"hop": "the proton moves to another O", "saddles_on_the_way": 2, "H_moves_Å": [2.82], "film's_change": {"furthest_move": "Zn by 1.02 Å", "move_over_0.5_Å": "1 Zn", "bonds_broken": "1 In–O and 2 Zn–O", "bonds_made": "2 In–O and 1 Zn–O"}, "saddle": {"its_unstable_mode_moves_most": "H", "hydrogen": [{"nearest_O_Å": 1.223, "next_O_Å": 1.28, "between_those_O_Å": 2.5, "nearest_O's_metals": "Zn at 2.07 Å (4 O), In at 2.21 Å (5 O), In at 2.32 Å (5 O)", "Bader_charge_e": 0.6}], "atoms_within_3.5_Å_of_the_moving_H_xyz": "H 0.00 0.00 0.00; O -0.57 -0.48 0.97; O 0.51 0.54 -1.04; Zn 0.21 1.21 1.86; O 1.21 -2.06 -0.57; O -0.56 2.44 0.59; In -0.84 -2.45 -0.01; Zn -2.32 1.50 0.01; In -0.72 -0.36 -2.69; In 2.35 -0.23 -1.60; O -1.77 -1.83 -1.69; O 1.68 0.23 2.54; In -0.04 2.69 -1.49; O -1.82 1.47 -2.00; In 2.27 -2.03 1.32", "imaginary_wavenumber_cm⁻¹": 1122}, "end": {"hydrogen_is": "a hydroxyl", "hydrogen": [{"nearest_O_Å": 0.97, "next_O_Å": 2.31, "between_those_O_Å": 3.25, "nearest_O's_metals": "In at 2.10 Å (5 O), In at 2.28 Å (6 O), In at 2.32 Å (6 O)", "Bader_charge_e": 0.58}]}, "end_over_the_start_eV": {"r²SCAN": 0.57, "HSE06": 0.68, "DD-PBE0": 0.69, "HISS": 0.74, "HSE06, relaxed": 0.69}, "barrier_eV": {"r²SCAN": 1.08, "HSE06": 1.21, "DD-PBE0": 1.24, "HISS": 1.32, "HSE06, relaxed": 1.22}, "barrier's_range_across_methods": {"eV": 0.25, "percent_of_their_mean": 20}, "zero-point_change_eV": -0.16, "other_saddles_that_slow_it": [{"over_r²SCAN's_highest_eV": {"r²SCAN": -0.08, "HSE06": -0.13, "DD-PBE0": -0.16, "HISS": -0.24}, "imaginary_wavenumber_cm⁻¹": 464, "zero-point_change_eV": -0.05, "prefactor_THz": {"100 °C": 290.0, "250 °C": 280.0, "400 °C": 290.0}}], "rates": {"100 °C": {"prefactor_THz": 11000.0, "log10_of_the_rate_per_second": {"r²SCAN": 0.9, "HSE06": -0.4, "DD-PBE0": -0.7, "HISS": -1.8, "HSE06, relaxed": -0.6}, "range_in_decades": 2.7, "H's_rate_over_D's": 1.9}, "250 °C": {"prefactor_THz": 3300.0, "log10_of_the_rate_per_second": {"r²SCAN": 4.7, "HSE06": 3.7, "DD-PBE0": 3.5, "HISS": 2.8, "HSE06, relaxed": 3.6}, "range_in_decades": 1.9, "H's_rate_over_D's": 1.7}, "400 °C": {"prefactor_THz": 1800.0, "log10_of_the_rate_per_second": {"r²SCAN": 6.8, "HSE06": 6.0, "DD-PBE0": 5.9, "HISS": 5.3, "HSE06, relaxed": 5.9}, "range_in_decades": 1.5, "H's_rate_over_D's": 1.6}}, "notes": ["Its prefactor is unusually large, as the modes are much softer at the saddle. The harmonic rate may be too high.", "Its rates, and H's over D's (in r²SCAN), count the other saddle given too, while the barrier and the prefactor beside them are those of r²SCAN's highest alone. A height over it is from single points at both saddles, as the search left them, with spin tested only at a narrow gap. Relaxed HSE06 takes HSE06's."]}, {"hop": "the proton moves to another O", "saddles_on_the_way": 2, "H_moves_Å": [3.82], "film's_change": {"furthest_move": "O by 0.79 Å", "move_over_0.5_Å": "1 O", "bonds_broken": "1 In–O"}, "saddle": {"its_unstable_mode_moves_most": "H", "hydrogen": [{"nearest_O_Å": 1.121, "next_O_Å": 1.35, "between_those_O_Å": 2.4, "nearest_O's_metals": "Zn at 1.99 Å (4 O), In at 2.15 Å (5 O), In at 2.30 Å (6 O)", "Bader_charge_e": 0.6}], "atoms_within_3.5_Å_of_the_moving_H_xyz": "H 0.00 0.00 0.00; O 1.01 0.48 -0.10; O -1.22 -0.31 -0.50; Zn -0.33 1.35 -1.28; O 0.17 -2.18 1.06; In 1.72 -1.64 -0.65; In -1.87 -1.32 1.24; O 0.62 -1.55 -2.51; In -1.37 -2.02 -1.81; In 1.39 -1.15 2.46; O -1.98 0.47 2.35; O 2.85 -1.01 1.05; In 2.73 1.70 0.30; O 0.11 1.22 -3.18", "imaginary_wavenumber_cm⁻¹": 678}, "end": {"hydrogen_is": "a hydroxyl", "hydrogen": [{"nearest_O_Å": 0.981, "next_O_Å": 1.98, "between_those_O_Å": 2.93, "nearest_O's_metals": "Zn at 2.13 Å (4 O), In at 2.19 Å (6 O), In at 2.47 Å (5 O)", "Bader_charge_e": 0.6}]}, "end_over_the_start_eV": {"r²SCAN": 0.5, "HSE06": 0.58, "DD-PBE0": 0.6, "HISS": 0.66, "HSE06, relaxed": 0.59}, "barrier_eV": {"r²SCAN": 1.26, "HSE06": 1.27, "DD-PBE0": 1.27, "HISS": 1.29, "HSE06, relaxed": 1.28}, "barrier's_range_across_methods": {"eV": 0.03, "percent_of_their_mean": 2}, "zero-point_change_eV": -0.1, "rates": {"100 °C": {"prefactor_THz": 390.0, "log10_of_the_rate_per_second": {"r²SCAN": -2.4, "HSE06": -2.6, "DD-PBE0": -2.6, "HISS": -2.8, "HSE06, relaxed": -2.6}, "range_in_decades": 0.4, "H's_rate_over_D's": 3.1}, "250 °C": {"prefactor_THz": 170.0, "log10_of_the_rate_per_second": {"r²SCAN": 2.1, "HSE06": 2.0, "DD-PBE0": 2.0, "HISS": 1.8, "HSE06, relaxed": 1.9}, "range_in_decades": 0.3, "H's_rate_over_D's": 2.2}, "400 °C": {"prefactor_THz": 120.0, "log10_of_the_rate_per_second": {"r²SCAN": 4.7, "HSE06": 4.6, "DD-PBE0": 4.6, "HISS": 4.4, "HSE06, relaxed": 4.5}, "range_in_decades": 0.2, "H's_rate_over_D's": 1.9}}}, {"hop": "the proton moves to another O", "saddles_on_the_way": 2, "H_moves_Å": [4.03], "film's_change": {"furthest_move": "O by 0.52 Å", "move_over_0.5_Å": "1 O", "bonds_broken": "2 In–O and 1 Zn–O", "bonds_made": "2 In–O"}, "saddle": {"its_unstable_mode_moves_most": "H", "hydrogen": [{"nearest_O_Å": 0.969, "next_O_Å": 2.06, "between_those_O_Å": 2.8, "nearest_O's_metals": "Si at 1.66 Å (4 O), Zn at 2.39 Å (5 O), In at 2.63 Å (5 O)", "Bader_charge_e": 0.59}], "atoms_within_3.5_Å_of_the_moving_H_xyz": "H 0.00 0.00 0.00; O -0.73 -0.58 0.27; O 1.39 -0.15 -1.51; Si -0.58 -1.14 1.83; O -0.71 2.07 0.50; In -1.19 1.42 -1.37; In 2.25 -0.81 0.22; O 2.02 0.96 1.35; O 0.99 -1.44 2.05; O -0.85 0.28 -2.99; O -1.01 -0.11 3.02; Zn -1.16 1.85 2.38; Zn -2.72 -1.91 0.17; Zn 0.71 3.26 0.21; O -1.45 -2.48 1.72; O 0.08 -2.85 -1.83; O -3.20 0.72 -1.08", "imaginary_wavenumber_cm⁻¹": 546}, "end": {"hydrogen_is": "a hydroxyl", "hydrogen": [{"nearest_O_Å": 1.007, "next_O_Å": 1.59, "between_those_O_Å": 2.58, "nearest_O's_metals": "Si at 1.67 Å (4 O), In at 2.38 Å (6 O)", "Bader_charge_e": 0.64}]}, "end_over_the_start_eV": {"r²SCAN": 0.45, "HSE06": 0.52, "DD-PBE0": 0.53, "HISS": 0.53, "HSE06, relaxed": 0.53}, "barrier_eV": {"r²SCAN": 1.43, "HSE06": 1.54, "DD-PBE0": 1.56, "HISS": 1.62, "HSE06, relaxed": 1.54}, "barrier's_range_across_methods": {"eV": 0.19, "percent_of_their_mean": 12}, "zero-point_change_eV": -0.04, "rates": {"100 °C": {"prefactor_THz": 240.0, "log10_of_the_rate_per_second": {"r²SCAN": -4.9, "HSE06": -6.4, "DD-PBE0": -6.7, "HISS": -7.5, "HSE06, relaxed": -6.4}, "range_in_decades": 2.6, "H's_rate_over_D's": 1.2}, "250 °C": {"prefactor_THz": 250.0, "log10_of_the_rate_per_second": {"r²SCAN": 0.6, "HSE06": -0.4, "DD-PBE0": -0.6, "HISS": -1.2, "HSE06, relaxed": -0.4}, "range_in_decades": 1.9, "H's_rate_over_D's": 1.2}, "400 °C": {"prefactor_THz": 270.0, "log10_of_the_rate_per_second": {"r²SCAN": 3.7, "HSE06": 2.9, "DD-PBE0": 2.7, "HISS": 2.3, "HSE06, relaxed": 2.9}, "range_in_decades": 1.4, "H's_rate_over_D's": 1.2}}}], "notes": ["It also shifts to and from a neighbouring place, over less than 0.2 eV and with too low a barrier back to count as a hop."]}, {"charge": "−1", "start": {"hydrogen_is": "H on metal", "hydrogen": [{"nearest_O_Å": 2.5, "its_metals": "Zn at 1.62 Å (3 O), In at 1.98 Å (6 O), In at 2.37 Å (5 O)", "Bader_charge_e": -0.47}]}, "search": "22 relaxations at neighbouring places, 19 NEBs and 25 saddles", "ionising": "It can give electrons to the conduction band, as it becomes a hydroxyl. In r²SCAN the lowest such way found has its top 1.65 eV over the start. That is only an upper bound, and has no rate, since the band lies well over its true edge at this k-point.", "hops": [{"hop": "from H on metal to a hydroxyl", "saddles_on_the_way": 1, "H_moves_Å": [1.98], "film's_change": {"furthest_move": "O by 0.51 Å", "move_over_0.5_Å": "1 O", "bonds_broken": "3 In–O", "bonds_made": "1 In–O"}, "saddle": {"its_unstable_mode_moves_most": "H", "hydrogen": [{"nearest_O_Å": 1.441, "next_O_Å": 2.69, "between_those_O_Å": 2.99, "nearest_O's_metals": "Zn at 2.04 Å (4 O), In at 2.08 Å (5 O), In at 2.17 Å (5 O)", "its_metals": "Zn at 1.73 Å (3 O), In at 1.99 Å (4 O)", "Bader_charge_e": -0.13}], "atoms_within_3.5_Å_of_the_moving_H_xyz": "H 0.00 0.00 0.00; O -0.54 -0.15 1.33; Zn -0.80 0.48 -1.46; In 1.80 0.83 -0.06; Zn -0.63 1.80 1.89; O 1.93 -1.73 0.72; O -2.33 -0.74 -1.17; In -2.26 -1.38 0.79; In 0.81 -2.54 -0.86; In 0.51 -1.69 2.26; O 0.81 2.63 0.85; O -0.71 -2.90 0.71; O -1.99 2.06 -1.57; O 2.43 0.68 2.13; O 1.90 2.27 -1.57; O -2.49 1.95 1.29; O 2.06 -1.59 -2.33", "imaginary_wavenumber_cm⁻¹": 1128}, "end": {"hydrogen_is": "a hydroxyl", "hydrogen": [{"nearest_O_Å": 0.985, "next_O_Å": 2.69, "between_those_O_Å": 3.08, "nearest_O's_metals": "In at 2.14 Å (5 O), Zn at 2.20 Å (4 O), In at 2.27 Å (5 O)", "Bader_charge_e": 0.46}], "trapped_electrons": {"of_the_highest_filled_level": "In with 4 O has 15% (and gains 0.60 e), Zn with 3 O has 15% (and gains 0.45 e)", "closest_of_those_metals": "In–Zn at 2.73 Å, against 3.36 in the perfect film"}}, "end_over_the_start_eV": {"r²SCAN": 0.26, "HSE06": 0.05, "DD-PBE0": 0.05, "HISS": 0.09, "HSE06, relaxed": 0.04}, "barrier_eV": {"r²SCAN": 0.93, "HSE06": 0.92, "DD-PBE0": 0.95, "HISS": 1.06, "HSE06, relaxed": 0.91}, "barrier's_range_across_methods": {"eV": 0.15, "percent_of_their_mean": 16}, "zero-point_change_eV": -0.06, "rates": {"100 °C": {"prefactor_THz": 61.0, "log10_of_the_rate_per_second": {"r²SCAN": 1.2, "HSE06": 1.3, "DD-PBE0": 0.9, "HISS": -0.6, "HSE06, relaxed": 1.5}, "range_in_decades": 2.0, "H's_rate_over_D's": 3.1}, "250 °C": {"prefactor_THz": 27.0, "log10_of_the_rate_per_second": {"r²SCAN": 4.5, "HSE06": 4.6, "DD-PBE0": 4.3, "HISS": 3.2, "HSE06, relaxed": 4.7}, "range_in_decades": 1.5, "H's_rate_over_D's": 2.0}, "400 °C": {"prefactor_THz": 19.0, "log10_of_the_rate_per_second": {"r²SCAN": 6.3, "HSE06": 6.4, "DD-PBE0": 6.2, "HISS": 5.3, "HSE06, relaxed": 6.5}, "range_in_decades": 1.1, "H's_rate_over_D's": 1.7}}}, {"hop": "H moves among the metals", "saddles_on_the_way": 1, "H_moves_Å": [4.01], "film's_change": {"furthest_move": "O by 1.48 Å", "move_over_0.5_Å": "9 O, 2 In and 3 Zn", "bonds_broken": "6 In–O and 2 Zn–O", "bonds_made": "4 In–O and 5 Zn–O"}, "saddle": {"its_unstable_mode_moves_most": "H", "hydrogen": [{"nearest_O_Å": 2.338, "its_metals": "In at 1.91 Å (5 O), Zn at 2.07 Å (4 O)", "Bader_charge_e": -0.44}], "atoms_within_3.5_Å_of_the_moving_H_xyz": "H 0.00 0.00 0.00; In 0.97 1.51 -0.64; Zn -0.86 -1.80 -0.54; O -2.01 -0.33 -1.15; O 2.32 -0.07 -0.87; O 1.46 0.19 2.04; In 2.13 -1.35 0.70; O -1.99 -0.21 1.81; Zn -0.34 0.52 2.64; O -0.91 2.58 -0.08; O 0.51 -2.69 0.62; In -2.59 1.17 0.25; O -0.04 1.50 -2.63; O -0.55 -1.96 -2.69; In -1.36 0.04 -3.16", "imaginary_wavenumber_cm⁻¹": 64}, "end": {"hydrogen_is": "H on metal", "hydrogen": [{"nearest_O_Å": 2.353, "its_metals": "Zn at 1.73 Å (4 O), In at 1.87 Å (5 O)", "Bader_charge_e": -0.43}]}, "end_over_the_start_eV": {"r²SCAN": 0.9, "HSE06": 0.83, "DD-PBE0": 0.84, "HISS": 0.88, "HSE06, relaxed": 0.81}, "barrier_eV": {"r²SCAN": 1.27, "HSE06": 1.22, "DD-PBE0": 1.23, "HISS": 1.3}, "barrier's_range_across_methods": {"eV": 0.08, "percent_of_their_mean": 6}, "zero-point_change_eV": -0.08, "rates": {"100 °C": {"prefactor_THz": 130.0, "log10_of_the_rate_per_second": {"r²SCAN": -3.0, "HSE06": -2.4, "DD-PBE0": -2.6, "HISS": -3.4}, "range_in_decades": 1.1, "H's_rate_over_D's": 1.4}, "250 °C": {"prefactor_THz": 84.0, "log10_of_the_rate_per_second": {"r²SCAN": 1.7, "HSE06": 2.2, "DD-PBE0": 2.0, "HISS": 1.4}, "range_in_decades": 0.8, "H's_rate_over_D's": 1.2}, "400 °C": {"prefactor_THz": 70.0, "log10_of_the_rate_per_second": {"r²SCAN": 4.3, "HSE06": 4.7, "DD-PBE0": 4.6, "HISS": 4.1}, "range_in_decades": 0.6, "H's_rate_over_D's": 1.2}}, "notes": ["At the saddle, a run in relaxed HSE06 failed."]}]}], "note_on_the_runs": "A run of rough relaxations has up to four, with the time of all and the steps of the longest.", "run_times": ["rough r²SCAN relaxations of a search, in our DFT code, 16 runs (146 atoms): 69 to 1,619 s each on 4 vCPUs (AMD EPYC, Intel Xeon).", "rough r²SCAN bands, with their saddles and descents, in our DFT code, 81 runs (146 atoms): 121 to 2,794 s each on 4 vCPUs (AMD EPYC, Intel Xeon).", "r²SCAN saddle search and single point, in our DFT code, 8 runs (146 atoms): 173 to 578 s each on 8 vCPUs (AMD EPYC, Intel Xeon).", "a rough r²SCAN saddle and its descents, in our DFT code, 4 runs (146 atoms): 166 to 212 s each on 4 vCPUs (AMD EPYC).", "single points in HSE06, DD-PBE0, HISS, with the search for lower states, in our DFT code, 9 runs (146 atoms): 38 to 67 s each on one H100.", "r²SCAN relaxation and single point, in our DFT code, 6 runs (146 atoms): 153 to 242 s each on 8 vCPUs (AMD EPYC, Intel Xeon).", "HSE06 relaxation and single point, in our DFT code, 6 runs (146 atoms): 22 to 32 s each on one H100.", "the whole cell's rough r²SCAN force constants, by finite differences, in our DFT code, 9 runs (146 atoms): 118 to 182 s each on one H100.", "HSE06 saddle search and single point, in our DFT code, 2 runs (146 atoms): 518 to 878 s each on 16 vCPUs (Intel Xeon).", "single points in HSE06, DD-PBE0, HISS, with the search for lower states, in our DFT code, 3 runs (146 atoms): 478 to 1,115 s each on 16 vCPUs (AMD EPYC, Intel Xeon).", "HSE06 saddle search and single point, in our DFT code, 2 runs (146 atoms): 27 to 42 s each on one H100.", "single points in r²SCAN, HSE06, DD-PBE0, HISS, with the search for lower states, in our DFT code, 2 runs (146 atoms): 40 to 45 s each on one H100."]}